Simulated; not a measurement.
{"formula": "MnWO3", "space_group": "R-3", "property": "electronic permittivity and Born charges", "method": {"name": "HSE06 perturbation theory, with the ions held, on the structure from r²SCAN+U (U = 1.7 eV on Mn and 3 eV on W), in its magnetic order", "program": "dft", "known_error": "In our tests of HSE06 on 15 magnetic insulators, beside four in which it gave no value or didn't finish, the electronic permittivity was typically 6% from the measured one, and no crystal's mean error was much over 10%, except in two compounds of Eu, whose values were 20 and 51% too high, but no tested crystal had a moment on a 4d or 5d metal."}, "notes": ["The indices and the reflectance, at normal incidence, hold well below the gap and above the vibrations, and the polarisability is by Clausius and Mossotti's relation. A single permittivity is a mean over directions, and the single index and the reflectance follow from the mean electronic permittivity. The principal indices are listed lowest first, and the birefringence is their spread.", "Tensors have x along a and y in the plane of a and b, and a Born tensor is that of the atom at its site's listed position, with a row for each direction of the field.", "The structure's stability wasn't tested in HSE06.", "The values leave out spin–orbit coupling.", "The remaining notes are on the crystal's structure and ground state.", "The gap in r²SCAN+U may be too narrow, but a U on Mo or W can also open a gap in a crystal that is really a metal.", "The magnetic orders were compared without spin–orbit coupling, which is strong on W, and can change which is lowest.", "r²SCAN+U can choose the wrong magnetic order, or give one to a crystal that really has none."], "caution": "Some of these results are doubtful; see the notes after them.", "values": {"electronic_permittivity": 9.12, "refractive_index": 3.02, "principal_refractive_indices": [2.218, 3.349, 3.349], "birefringence": 1.131, "reflectance_below_the_gap": 0.252, "electronic_polarisability_Å3_per_formula_unit": 10.3, "electronic_permittivity_tensor": [[11.2, 0, 0], [0, 11.2, 0], [0, 0, 4.92]], "born_charges_e": [{"site": "Mn", "mean": 2.43, "tensor": [[2.25, -0.24, 0], [0.24, 2.25, 0], [0, 0, 2.81]]}, {"site": "W", "mean": 4.31, "tensor": [[4.7, -0.68, 0], [0.68, 4.7, 0], [0, 0, 3.54]]}, {"site": "O", "mean": -2.25, "tensor": [[-0.69, 0.22, 0.51], [-0.39, -3.94, -0.14], [-0.61, -0.45, -2.12]]}]}, "structure": {"cell": {"a": 5.274, "c": 14.649}, "sites": [["Mn", "6c", 0, 0, 0.1366], ["W", "6c", 0, 0, 0.3445], ["O", "18f", 0.015, 0.3105, 0.2543]], "relaxed_in": "r²SCAN+U (U = 1.7 eV on Mn and 3 eV on W)", "starting_structure": "a calculated one from the Open Quantum Materials Database"}, "ground_state": {"method": "r²SCAN+U", "program": "dft", "energy_above_hull_meV_per_atom": 140, "magnetic_order": "ferrimagnetic"}, "notes_on_the_results": {"notes": ["Where the gap without exact exchange is narrow or closed, as it is here, HSE06's electronic permittivity can be far off.", "The remaining notes are on the crystal's structure and ground state.", "The lowest calculated mixture of competing phases rests on the fitted energy of W, with which that metal's compounds are usually off by 0.1 eV for each of its atoms, and seldom by over 0.3. Alloys and other metal-rich compounds of W are left out in r²SCAN+U, and one of them might lower the mixture.", "A U works against bonds between atoms of Mo or W, and favours moments in their place. In this crystal, atoms of Mo or W have moments, and their polyhedra share edges or faces. Not all such neighbours really bond. But if these do, their moments, their couplings and the gap may be false, and a form with shorter bonds may be more stable. An oxide may also seem much more stable than it is: of 36 with such moments, the U lowered the energy above the hull in 28, and by over 100 meV per atom in 11."]}, "run_times": {"this_property": ["HSE06 single point (10 atoms, 4×4×4 k-mesh, spin-polarised): 58 s on 16 vCPUs (AMD EPYC).", "HSE06 DFPT permittivity and Born charges with their ground state (10 atoms, 4×4×4 k-mesh, 6×6×6 non-uniform k-mesh for the field's response in a reduced basis, 3×3×3 k-mesh for the exact exchange in that response, spin-polarised): 16 min on 32 vCPUs (AMD EPYC).", "Together these used 8.7 vCPU-hours."]}}